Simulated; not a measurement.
{"step": "a step that breaks O190–H250 and forms O239–H250, which the search gave in place of O–H → H on another O, sought towards the channel's middle, in a cell of charge +1", "site": "one of the stack's own O atoms", "place": "5.8 Å into the amorphous SiO₂ from interface 2, β-Ga₂O₃(-201) over amorphous SiO₂", "stack": "amorphous SiO₂ on β-Ga₂O₃(-201)", "model": "The clean cell has 249 atoms and is 10.6 × 10.6 Å in the plane. It repeats 14 Å of β-Ga₂O₃ and 13 Å of amorphous SiO₂, with no vacuum. The periodic stack has 14 Å of β-Ga₂O₃(-201), at its own lattice, and 13 Å of amorphous SiO₂, with two abrupt interfaces and no hydrogen. The glass was melted and quenched between the crystal's faces, with springs to keep the crystal whole, on the learned potential NEP89, and then annealed on the learned potential PET-MAD, while a restraint kept the layers from polarising along the normal. This one was chosen from 8 that r²SCAN relaxed, by their energies, gaps, built-in fields and odd coordinations. r²SCAN aged it by keeping whichever of 210 local disturbances lowered it, and relaxed its atoms and its period. In r²SCAN its highest filled orbital is a tail state, mostly on one O atom. It is one model of many possible local structures. In HSE06 the clean stack has filled states on O up to 0.4 eV over the crystal's valence edge, which can take a hole from a defect.", "method": "Plane-wave PAW DFT in our DFT code, with waves that fade out about a cutoff of 510 eV and end at 561, the one k-point (¼, ¼, ¼) and 0.01 eV of Gaussian smearing. A model of springs sketched routes for this step, with its possible partners and the sides from which they meet. PET-MAD and another learned potential followed those, and proposed 2 routes. The meta-GGA r²SCAN took a single point at each one's top, and relaxed the ends of each, with all atoms free in a fixed lattice. It ran a climbing-image nudged elastic band of five inner images on 1 of them. The screened hybrid HSE06 then relaxed that route's ends and band again. The values in the double range-separated hybrid HISS are single points on HSE06's structures. A charge's periodic images are removed by this study's own solution of Komsa and Pasquarello's model for layered dielectrics. A band edge is the bulk's in the same functional, lined up by the potential in its layer. Every functional's start, top and end were solved with a search for lower electronic states. This is one step at one site of one model, and another mechanism can be lower. The energies have no vibrations, tunnelling or temperature.", "known_errors": "Against 10 measured activation energies of H₂'s reaction with dangling bonds and of the H's loss, with zero-point terms, HSE06 was 0.35 eV off on average (16% of their size). That missed our marks, but beat predicting no change between like cases. The others' mean misses were: HISS 0.36 eV (17%), r²SCAN 0.39 eV (18%). At the Si and Ge of a channel, its barriers counted from H₂ in the gas were on average 0.33 eV too low (21%), and its energies to free an H atom 0.48 eV too high (18%). Some of the measured barriers count from H₂ dissolved in the oxide, which could move that first error by 0.1 eV (6%) either way. Those are all in Si, SiGe, SiC or SiO₂, and no other material's, passivant's or step's energy was checked. In 162 cases drawn at random, a wider search from another seed found a top over 0.1 eV lower in r²SCAN for 11, by up to 1.05 eV (65% of its barrier). In 124 cases, VASP's r²SCAN barrier on the same structures differed by 0.01 eV on average (0.9%).", "notes": ["The path was begun for the named step, so a more direct one between these ends can be much lower.", "In HSE06 and r²SCAN the step between the relaxed ends differs from its name, as O190–H250 also breaks and O212–H250 is parted at both ends."], "conventions": "The reaction energy is the end's less the start's. Each is this route's own local minimum, with the reactants or the products side by side, and their lowest form can lie well under it. Atoms keep their numbers in the clean stack, but for added ones and the site's own H, which follow those, and z runs across the layers. Each near atom is given in one periodic image, so a bond may cross the cell's edge. An IAO charge is an atom's charge in our DFT code's intrinsic atomic orbitals. This thin cell's gap is wider than the bulk's, so it can hold a carrier on atoms that it would leave in a thick layer.", "bonds_in_HSE06": {"broken": ["O190–H250"], "formed": ["O239–H250"]}, "barrier_eV": {"HSE06": 1.62, "HISS": 1.71, "r²SCAN": 1.61}, "reverse_barrier_eV": {"HSE06": 1.3, "HISS": 1.41, "r²SCAN": 1.3}, "reaction_energy_eV": {"HSE06": 0.32, "HISS": 0.3, "r²SCAN": 0.32}, "agreement_of_the_functionals": {"spread_of_the_barrier": "0.10 eV, or 6% of HSE06's barrier", "all_give_the_reaction_energy_one_sign": true}, "paths": {"HSE06": {"distance_along_it_angstrom": [0.0, 0.95, 1.99, 3.12, 4.01, 5.01, 5.81], "uncorrected_energy_eV": [0.0, 0.34, 0.77, 0.97, 1.58, 0.39, 0.28], "lengths_angstrom": {"O190–H250": [1.02, 1.64, 2.57, 3.61, 4.09, 4.96, 5.44], "O212–H250": [1.56, 1.01, 0.97, 0.98, 1.23, 2.41, 2.77], "O239–H250": [3.91, 3.41, 2.96, 2.23, 1.26, 0.97, 0.97]}}, "r²SCAN": {"distance_along_it_angstrom": [0.0, 0.97, 2.06, 3.12, 4.08, 4.89, 5.88], "uncorrected_energy_eV": [0.0, 0.33, 0.78, 0.96, 1.58, 0.49, 0.28], "lengths_angstrom": {"O190–H250": [1.02, 1.63, 2.6, 3.59, 4.08, 4.77, 5.43], "O212–H250": [1.54, 1.02, 0.97, 0.98, 1.24, 2.23, 2.77], "O239–H250": [3.9, 3.43, 2.95, 2.3, 1.28, 0.97, 0.98]}}}, "hydrogen's_vibrations_in_r²SCAN": {"moving_atoms_with_all_others_held": ["H250"], "harmonic_modes_per_cm": {"start": [843, 1409, 2542], "top": ["1234i", 1001, 1922], "end": [354, 1123, 3499]}, "zero_point_energy_to_add_eV": {"barrier": {"H": -0.116, "D": -0.082}, "reverse_barrier": {"H": -0.127, "D": -0.09}, "reaction_energy": {"H": 0.011, "D": 0.008}}}, "rates": {"about": "Estimates as (kT/h) exp(−barrier/kT), with any zero-point term above, and with no entropy or tunnelling. They are for atoms that already lie as at that end, so the supply of a reactant isn't in them. A barrier under 0.15 eV has none, nor has a path with no top between its ends, or an end that is held or that lies over a dip. The isotope ratio is from the harmonic partition functions of the modes above. An error of 0.1 eV is a factor of 18 at 125 °C, and of 6 at 400 °C.", "forward at 125 °C": {"log10_per_second": {"HSE06": -6.1, "HISS": -7.3, "r²SCAN": -6.0}, "spread_in_decades": 1.3, "rate_over_that_with_D_for_every_moving_H": 2.8}, "forward at 400 °C": {"log10_per_second": {"HSE06": 1.9, "HISS": 1.2, "r²SCAN": 2.0}, "spread_in_decades": 0.8, "rate_over_that_with_D_for_every_moving_H": 1.9}, "reverse at 125 °C": {"log10_per_second": {"HSE06": -1.9, "HISS": -3.3, "r²SCAN": -1.9}, "spread_in_decades": 1.4, "rate_over_that_with_D_for_every_moving_H": 3.5}, "reverse at 400 °C": {"log10_per_second": {"HSE06": 4.4, "HISS": 3.5, "r²SCAN": 4.4}, "spread_in_decades": 0.9, "rate_over_that_with_D_for_every_moving_H": 2.3}}, "electrons_in_HSE06": {"gap of β-Ga₂O₃, eV": 4.19, "start": {"iao_charges": {"H250": 0.41, "O212": -0.89, "O239": -0.91}}, "top": {"iao_charges": {"H250": 0.44, "O212": -0.82, "O239": -0.85}}, "end": {"iao_charges": {"H250": 0.47, "O212": -0.9, "O239": -0.76}}}, "ends_in_HSE06": {"start": [{"atom": "H250", "bonds_angstrom": {"O190": 1.017}}, {"atom": "O212", "bonds_angstrom": {"Si154": 1.669, "Si167": 1.672}, "bond_angles_degrees": [137.9]}, {"atom": "O239", "bonds_angstrom": {"Si167": 1.6, "Si163": 1.618}, "bond_angles_degrees": [128.1]}], "end": [{"atom": "H250", "bonds_angstrom": {"O239": 0.973}}, {"atom": "O212", "bonds_angstrom": {"Si167": 1.59, "Si154": 1.639}, "bond_angles_degrees": [152.4]}, {"atom": "O239", "bonds_angstrom": {"H250": 0.973, "Si163": 1.731, "Si167": 1.752}, "bond_angles_degrees": [114.9, 118.1, 126.6]}]}, "near_atoms_in_HSE06_angstrom": {"start": {"H250": [-0.45, -0.41, -3.05], "O212": [-0.2, 0.32, -1.7], "O239": [-1.02, -0.02, 0.8], "Si167": [-1.53, 0.3, -0.68], "Si154": [1.3, 1.04, -1.76], "Si163": [-1.52, -1.18, 1.8], "O204": [-2.07, 1.8, -0.68], "O226": [1.58, 2.21, -0.72], "O188": [-0.41, -2.32, 1.81], "O210": [-2.65, -0.81, -1.14], "O231": [2.43, -0.08, -1.64], "O214": [2.07, 0.21, 2.83], "O208": [-2.86, -1.88, 1.17], "O218": [-1.86, -0.58, 3.26], "O209": [1.45, 1.63, -3.27], "Si176": [3.38, -0.28, 2.07], "Si161": [-3.8, -1.32, -0.01], "O190": [-0.59, -0.9, -3.93], "O191": [-4.42, 0.09, 0.44], "O233": [2.03, -1.52, -3.74], "Si169": [0.9, -1.28, -4.85], "O186": [-3.97, 0.89, 2.97], "Si166": [-2.24, -0.95, -4.55], "O202": [-3.42, -1.64, -3.71], "O219": [-2.58, 0.59, -4.57]}, "top, those over 0.1 Å from the start": {"H250": [0.0, 0.0, 0.0], "O212": [0.01, 0.28, -1.2], "Si167": [-1.64, 0.3, -0.75], "Si154": [1.43, 1.08, -1.71], "O226": [1.74, 2.26, -0.68], "O231": [2.57, -0.02, -1.69], "O209": [1.39, 1.68, -3.2], "Si169": [0.77, -1.25, -4.79]}, "end, those over 0.1 Å from the start": {"H250": [-0.22, 0.45, 1.27], "O212": [-0.1, 0.42, -1.5], "O239": [-0.99, -0.02, 0.9], "Si163": [-1.61, -1.3, 1.9], "O204": [-2.08, 1.8, -0.51], "O226": [1.71, 2.23, -0.7], "O210": [-2.59, -0.79, -1.06], "O209": [1.48, 1.73, -3.24], "Si169": [0.8, -1.27, -4.82], "Si166": [-2.13, -0.96, -4.53]}}, "run_times": ["r²SCAN relaxation in our DFT code (249 atoms): 51 s on 16 vCPUs (AMD EPYC).", "r²SCAN single point with a search for lower states in our DFT code, 4 runs (249 to 250 atoms): 101 to 243 s each on 16 vCPUs (AMD EPYC, Intel Xeon).", "sketches of the reaction's routes from a model of springs: 4 s on 2 vCPUs (AMD EPYC).", "searches for saddles and their ends with a learned potential, and not DFT (250 atoms): 18 s on one shared H100.", "r²SCAN single point in our DFT code, 2 runs (250 atoms): 41 to 272 s each on 16 vCPUs (AMD EPYC 9R45, Intel Xeon).", "r²SCAN relaxation of a reaction's end in our DFT code, 4 runs (250 atoms): 118 to 464 s each on 16 vCPUs (Intel Xeon).", "search of the reaction's routes with the learned potential PET-MAD (250 atoms): 540 s on 16 vCPUs (Intel Xeon).", "r²SCAN elastic band in our DFT code (250 atoms): 1,315 s on 16 vCPUs (Intel Xeon).", "HSE06 relaxation in our DFT code (249 atoms): 293 s on 16 vCPUs (AMD EPYC).", "HSE06 single point with a search for lower states in our DFT code (249 atoms): 37 s on one H200.", "HSE06 relaxation of a reaction's end in our DFT code, 2 runs (250 atoms): 345 to 352 s each on 16 vCPUs (Intel Xeon).", "HSE06 elastic band in our DFT code (250 atoms): 1,694 s on 32 vCPUs (AMD EPYC).", "HSE06 single point with a search for lower states in our DFT code, 3 runs (250 atoms): 36 s each on one H100.", "HISS single point with a search for lower states in our DFT code, 4 runs (249 to 250 atoms): 51 to 61 s each on one H100.", "r²SCAN displacements of hydrogen in our DFT code, 3 runs (250 atoms): 190 to 202 s each on 16 vCPUs (AMD EPYC, Intel Xeon)."]}